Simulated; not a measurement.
{"formula": "K2CuCl3", "space_group": "Pnma", "property": "phonon spectrum", "method": {"name": "harmonic phonons by finite displacements in r²SCAN+rVV10", "program": "The DFT code for the forces and phonopy 4.13 for the interpolation, with our own scripts for the force constants and sums", "known_error": "In our tests of r²SCAN on insulators without moments, the highest optical frequency at Γ, without any longitudinal shift, was typically 1.3% from the measured one (91 crystals) and the entropy at 298 K 1.2% (62), with nine in ten within about 6 and 4%, but one soft polar mode was 30% too low."}, "notes": ["The force constants are from frozen waves at 8 distinct wavevectors, on a superlattice that is at least 8 Å across.", "The LO–TO splitting is from Born charges and ε∞ found by perturbation theory with r²SCAN.", "The optical frequencies at Γ are without the shift of the longitudinal modes.", "On a superlattice under 10 Å across the displacements may be off by 5% or more, since it has few of the long waves on which they rest.", "The sums over the modes are given whether or not the crystal survives to each temperature, and leave out anharmonicity and thermal expansion.", "An instability between the calculated wavevectors could be missed, as could a weak one to a uniform strain.", "The Debye temperature is that of a Debye spectrum with the same mean frequency, and can lie far from the usual one, which rests on the sound waves.", "The dispersion's lines are in the reciprocal axes of the conventional cell, and run from Γ up to the wave that doubles the primitive cell. A point with * is interpolated, which is least sure for the lowest branches, and can make a real mode imaginary. At ζ = 0 the longitudinal modes have their shift for that direction. On a superlattice under 10 Å across, a low mode with * can be off by half or more, as one was in our test of HfVGe.", "Wavevectors q are in the reciprocal axes of the conventional cell.", "The remaining notes are on the crystal's structure and ground state.", "r²SCAN+rVV10 puts Cu's and Ag's filled d levels too high, so such a compound's gap is typically 1 to 2 eV too narrow, and can close."], "structure": {"cell": {"a": 11.866, "b": 4.058, "c": 12.431}, "sites": [["K", "4c", 0.0133, 0.25, 0.1746], ["K", "4c", 0.174, 0.25, 0.5189], ["Cu", "4c", 0.2546, 0.25, 0.8014], ["Cl", "4c", 0.1346, 0.25, 0.9484], ["Cl", "4c", 0.2769, 0.25, 0.2107], ["Cl", "4c", 0.4405, 0.25, 0.8604]], "relaxed_in": "r²SCAN+rVV10", "starting_structure": "a calculated one from the Materials Project"}, "values": {"has_imaginary_modes": false, "highest_frequency_cm-1": 245, "optical_frequencies_at_gamma_cm-1": [41, 41, 48, 50, 55, 56, 58, 62, 63, 64, 65, 66, 70, 72, 76, 83, 84, 84, 90, 92, 92, 96, 98, 107, 108, 113, 114, 114, 116, 116, 120, 124, 127, 132, 132, 133, 137, 139, 141, 142, 143, 144, 146, 146, 148, 152, 156, 160, 162, 164, 168, 169, 175, 178, 181, 184, 191, 196, 196, 198, 199, 219, 220, 223, 226, 239, 240, 241, 242], "highest_longitudinal_frequency_at_gamma_cm-1": 245, "frequencies_at_zone_boundary_cm-1": {"q = (1/2, 0, 0)": [27, 27, 31, 31, 47, 47, 49, 49, 56, 56, 60, 60, 62, 62, 68, 68, 70, 70, 85, 85, 94, 94, 94, 94, 95, 95, 102, 102, 109, 109, 120, 120, 123, 123, 126, 126, 128, 128, 130, 130, 138, 138, 143, 143, 144, 144, 150, 150, 152, 152, 167, 167, 174, 174, 175, 175, 178, 178, 194, 194, 196, 196, 198, 198, 222, 222, 232, 232, 240, 240, 242, 242], "q = (0, 0, 1/2)": [27, 27, 31, 31, 46, 46, 50, 50, 58, 58, 60, 60, 64, 64, 65, 65, 72, 72, 82, 82, 84, 84, 94, 94, 97, 97, 107, 107, 113, 113, 115, 115, 121, 121, 128, 128, 132, 132, 136, 136, 141, 141, 141, 141, 145, 145, 147, 147, 153, 153, 162, 162, 166, 166, 178, 178, 182, 182, 197, 197, 198, 198, 199, 199, 221, 221, 225, 225, 240, 240, 242, 242], "q = (1/2, 0, 1/2)": [36, 36, 38, 38, 40, 40, 41, 41, 61, 61, 62, 62, 62, 62, 62, 62, 77, 77, 82, 82, 94, 94, 94, 94, 98, 98, 99, 99, 105, 105, 114, 114, 126, 126, 126, 126, 128, 128, 132, 132, 143, 143, 144, 144, 145, 145, 148, 148, 157, 157, 160, 160, 167, 167, 176, 176, 187, 187, 192, 192, 197, 197, 197, 197, 222, 222, 230, 230, 240, 240, 241, 241], "q = (1/2, 1/2, 0)": [59, 59, 59, 59, 64, 64, 64, 64, 70, 70, 70, 70, 86, 86, 86, 86, 94, 94, 94, 94, 100, 100, 100, 100, 108, 108, 108, 108, 117, 117, 117, 117, 125, 125, 125, 125, 136, 136, 136, 136, 148, 148, 148, 148, 152, 152, 152, 152, 163, 163, 163, 163, 168, 168, 168, 168, 193, 193, 193, 193, 204, 204, 204, 204, 214, 214, 214, 214, 244, 244, 244, 244], "q = (0, 1/2, 0)": [59, 59, 62, 62, 65, 65, 66, 66, 67, 67, 69, 69, 82, 82, 87, 87, 87, 87, 95, 95, 95, 95, 108, 108, 112, 112, 114, 114, 115, 115, 119, 119, 124, 124, 125, 125, 130, 130, 139, 139, 145, 145, 150, 150, 153, 153, 156, 156, 157, 157, 163, 163, 167, 167, 170, 170, 192, 192, 194, 194, 200, 200, 208, 208, 213, 213, 214, 214, 243, 243, 245, 245], "q = (0, 1/2, 1/2)": [60, 60, 62, 62, 63, 63, 65, 65, 69, 69, 71, 71, 83, 83, 85, 85, 86, 86, 95, 95, 100, 100, 102, 102, 112, 112, 113, 113, 114, 114, 119, 119, 122, 122, 126, 126, 132, 132, 142, 142, 148, 148, 150, 150, 152, 152, 155, 155, 159, 159, 159, 159, 168, 168, 170, 170, 192, 192, 194, 194, 201, 201, 208, 208, 213, 213, 214, 214, 243, 243, 245, 245], "q = (1/2, 1/2, 1/2)": [60, 60, 60, 60, 64, 64, 64, 64, 69, 69, 69, 69, 85, 85, 85, 85, 96, 96, 96, 96, 101, 101, 101, 101, 107, 107, 107, 107, 115, 115, 115, 115, 125, 125, 125, 125, 137, 137, 137, 137, 150, 150, 150, 150, 151, 151, 151, 151, 162, 162, 162, 162, 168, 168, 168, 168, 193, 193, 193, 193, 204, 204, 204, 204, 214, 214, 214, 214, 244, 244, 244, 244]}, "dispersion_cm-1": {"(ζ, 0, 0)": {"ζ = 0": [0, 0, 0, 41, 41, 48, 50, 55, 56, 58, 62, 63, 64, 65, 66, 70, 72, 76, 83, 84, 84, 90, 92, 92, 97, 98, 107, 108, 113, 114, 114, 116, 117, 120, 124, 127, 132, 132, 133, 137, 139, 141, 142, 143, 144, 146, 146, 148, 151, 156, 160, 164, 164, 169, 175, 177, 181, 184, 191, 196, 196, 198, 199, 201, 219, 223, 226, 239, 239, 240, 241, 242], "ζ = 1/4*": [14, 16, 27, 37, 43, 44, 49, 53, 55, 58, 62, 63, 63, 64, 66, 68, 69, 78, 80, 86, 87, 89, 92, 94, 97, 101, 101, 103, 111, 113, 118, 118, 121, 122, 124, 125, 126, 131, 134, 136, 137, 142, 142, 143, 143, 145, 146, 148, 152, 155, 164, 165, 169, 171, 174, 177, 180, 182, 191, 196, 196, 198, 199, 199, 220, 224, 226, 236, 240, 240, 241, 242], "ζ = 1/2": [27, 27, 31, 31, 47, 47, 49, 49, 56, 56, 60, 60, 62, 62, 68, 68, 70, 70, 85, 85, 94, 94, 94, 94, 95, 95, 102, 102, 109, 109, 120, 120, 123, 123, 126, 126, 128, 128, 130, 130, 138, 138, 143, 143, 144, 144, 150, 150, 152, 152, 167, 167, 174, 174, 175, 175, 178, 178, 194, 194, 196, 196, 198, 198, 222, 222, 232, 232, 240, 240, 242, 242]}, "(0, ζ, 0)": {"ζ = 0": [0, 0, 0, 41, 41, 48, 50, 55, 56, 58, 63, 63, 64, 65, 66, 70, 72, 76, 83, 84, 84, 90, 92, 92, 96, 98, 107, 108, 113, 114, 114, 116, 116, 120, 124, 127, 132, 132, 133, 137, 139, 141, 142, 143, 144, 146, 148, 151, 156, 160, 162, 164, 168, 169, 175, 177, 178, 181, 184, 191, 196, 198, 199, 219, 220, 223, 223, 226, 239, 240, 241, 242], "ζ = 1/4*": [41, 47, 50, 51, 54, 58, 62, 62, 66, 67, 70, 70, 73, 78, 83, 85, 85, 86, 87, 88, 91, 93, 96, 102, 104, 105, 106, 107, 112, 117, 117, 118, 120, 122, 126, 128, 135, 136, 138, 139, 143, 144, 146, 146, 149, 152, 153, 154, 154, 157, 158, 162, 164, 164, 171, 175, 176, 178, 185, 187, 205, 205, 207, 216, 216, 219, 219, 220, 238, 239, 240, 241], "ζ = 1/2": [59, 59, 62, 62, 65, 65, 66, 66, 67, 67, 69, 69, 82, 82, 87, 87, 87, 87, 95, 95, 95, 95, 108, 108, 112, 112, 114, 114, 115, 115, 119, 119, 124, 124, 125, 125, 130, 130, 139, 139, 145, 145, 150, 150, 153, 153, 156, 156, 157, 157, 163, 163, 167, 167, 170, 170, 192, 192, 194, 194, 200, 200, 208, 208, 213, 213, 214, 214, 243, 243, 245, 245]}, "(0, 0, ζ)": {"ζ = 0": [0, 0, 0, 41, 41, 48, 50, 55, 56, 58, 62, 63, 64, 65, 66, 70, 72, 76, 83, 84, 84, 90, 92, 92, 96, 98, 107, 108, 113, 114, 114, 116, 116, 120, 124, 127, 132, 132, 133, 137, 141, 142, 142, 143, 144, 146, 146, 148, 151, 159, 162, 164, 168, 169, 175, 178, 181, 183, 191, 196, 196, 198, 199, 203, 220, 223, 225, 226, 239, 240, 241, 245], "ζ = 1/4*": [14, 16, 26, 37, 43, 44, 49, 52, 59, 61, 62, 62, 64, 64, 66, 68, 72, 74, 83, 84, 84, 85, 91, 95, 96, 97, 107, 108, 113, 113, 115, 116, 117, 124, 125, 129, 129, 133, 134, 135, 139, 141, 142, 143, 144, 145, 146, 150, 153, 156, 160, 164, 165, 170, 176, 179, 180, 183, 194, 196, 197, 197, 199, 202, 220, 224, 224, 226, 239, 240, 241, 244], "ζ = 1/2": [27, 27, 31, 31, 46, 46, 50, 50, 58, 58, 60, 60, 64, 64, 65, 65, 72, 72, 82, 82, 84, 84, 94, 94, 97, 97, 107, 107, 113, 113, 115, 115, 121, 121, 128, 128, 132, 132, 136, 136, 141, 141, 141, 141, 145, 145, 147, 147, 153, 153, 162, 162, 166, 166, 178, 178, 182, 182, 197, 197, 198, 198, 199, 199, 221, 221, 225, 225, 240, 240, 242, 242]}}, "density_of_states": {"bin_width_cm-1": 20, "percent_of_modes": [0, 2, 7, 12, 12, 11, 11, 13, 9, 5, 8, 4, 3]}, "mean_frequency_cm-1": 132, "mean_frequency_by_element_cm-1": {"K": 120, "Cu": 94, "Cl": 153}, "debye_temperature_of_the_mean_frequency_K": 254, "widest_gap_cm-1": 0, "zero_point_energy_meV_per_atom": 24.6, "vibrational_free_energy_meV_per_atom": {"50 K": 24, "100 K": 18, "200 K": -6, "298 K": -41, "600 K": -193, "1000 K": -454}, "vibrational_entropy_J_per_K_mol_atoms": {"50 K": 5.3, "100 K": 15.2, "200 K": 29.8, "298 K": 39.1, "600 K": 56.2, "1000 K": 68.9}, "isochoric_heat_capacity_J_per_K_mol_atoms": {"50 K": 9.9, "100 K": 18.3, "200 K": 22.9, "298 K": 24.0, "600 K": 24.7, "1000 K": 24.9}, "isochoric_specific_heat_at_298_K_J_per_g_K": 0.58, "mean_on_site_force_constant_N_per_m": {"K": 37, "Cu": 45, "Cl": 56}, "rms_displacement_along_one_axis_at_298_K_Å": {"K": 0.144, "Cu": 0.16, "Cl": 0.138}, "rms_displacement_along_one_axis_at_0_K_Å": {"K": 0.064, "Cu": 0.06, "Cl": 0.062}, "rms_displacement_by_axis_at_298_K_Å": {"K": {"a": 0.144, "b": 0.144, "c": 0.144}, "Cu": {"a": 0.156, "b": 0.166, "c": 0.159}, "Cl": {"a": 0.135, "b": 0.143, "c": 0.136}}}, "ground_state": {"method": "r²SCAN+rVV10", "program": "dft", "energy_above_hull_meV_per_atom": 0, "magnetic_order": "none"}, "notes_on_the_results": {"notes": ["The zone's boundary is listed only where a wave doubles the cell. The softest mode there has 38% of its kinetic energy on Cl, 35% on Cu and 26% on K, and moves the atoms mostly along b. Cu moves furthest.", "The spectrum has no gap wider than 6 cm⁻¹."]}, "run_times": {"this_property": ["r²SCAN+rVV10 single point (24 atoms, 32 k-points): 30 s on 4 vCPUs (AMD EPYC).", "r²SCAN+rVV10 single point, 98 runs: from 13 s (24 atoms, 32 k-points) to 45 s (48 atoms, 16 k-points) on 16 vCPUs, summing to 42 min.", "r²SCAN DFPT permittivity and Born charges with their ground state (24 atoms, 32 k-points, further k-points of its own for the field's response): 45 s on 16 vCPUs (AMD EPYC).", "phonopy, phonon spectrum and thermal properties from given force constants (24 atoms): 4 s on 4 vCPUs (AMD EPYC).", "phonopy, phonon density of states from given force constants (24 atoms): 2 s on 4 vCPUs (AMD EPYC).", "phonopy, phonon dispersion from given force constants (24 atoms): 2 s on 4 vCPUs (AMD EPYC).", "Together these used 12 vCPU-hours."]}}